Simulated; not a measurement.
{"formula": "BaSeS2", "space_group": "C2/c", "property": "orbital make-up of the electronic states", "method": {"name": "r²SCAN+rVV10, with Löwdin's projections of the states", "program": "our DFT code", "known_error": "In our tests on 61 crystals, our DFT code and VASP agreed within 0.05 eV on a centre and 1 point on a share nine times in ten, but another choice of orbitals often changes a share by 10 to 60% of itself, and typically moves a centre by 0.1 eV, or by 0.3 for an early metal's d and 0.7 for a metal's p."}, "notes": ["Our DFT code projects the states on free atoms' orbitals, made orthogonal by Löwdin's method, and our own script averages over energy, so counts and shares are approximate.", "A shell's centre is the mean energy of the middle 80% of its filled states, over all its element's atoms, and its marks are the means around their 10% and 90% points. Its count includes its share of the bonds, so a formally empty shell has one too.", "Energies are from the valence-band top, and states are counted down to −17 eV. A shell may have gaps between its marks, so its centre is a mean and needn't be a level. Weight in a distant band can pull a mark far out, and the centre too.", "The shares of the highest filled and the lowest empty state are means over any states that are degenerate with them. Those within 0.3 eV can differ, since a flatter band nearby can outweigh that state.", "The rest of the states lies in shells that aren't named, such as most elements' outer s, or in no orbital, as between the atoms. Most metals' empty p shells aren't projected on, so their neighbours' counts and shares take in part of that weight.", "The empty d shell of Ba is projected on for the shares, and not for the counts.", "The d shell of Ba is wide enough to take in part of the neighbours' states, so its weight in the filled states can be too high.", "These states are calculated without spin–orbit coupling, which would split Ba 5p and Se 4p."], "caution": "The crystal's structure or ground state is in some doubt; see the notes after the results.", "values": {"filled_shells": {"Ba 5p": {"electrons_per_atom": 6.0, "centre_eV": -12.68, "lower_mark_eV": -13.3, "upper_mark_eV": -11.8}, "Se 4p": {"electrons_per_atom": 4.1, "centre_eV": null, "lower_mark_eV": null, "upper_mark_eV": -1.0}, "S 3p": {"electrons_per_atom": 4.8, "centre_eV": -2.58, "lower_mark_eV": -5.9, "upper_mark_eV": -1.0}}, "shares_within_0.3_eV_of_the_valence_band_top_percent": {"S 3p": 71, "Se 4p": 23, "Ba 5d": 4, "the rest": 2}, "shares_within_0.3_eV_of_the_conduction_band_bottom_percent": {"S 3p": 40, "Se 4p": 29, "Ba 5d": 13, "the rest": 19}, "shares_of_the_highest_filled_state_percent": {"S 3p": 76, "Se 4p": 23, "the rest": 2}, "shares_of_the_lowest_empty_state_percent": {"S 3p": 37, "Se 4p": 28, "Ba 5d": 16, "the rest": 20}}, "structure": {"cell": {"a": 6.628, "b": 9.557, "c": 7.097, "beta": 80.9}, "sites": [["Ba", "4e", 0, 0.1974, 0.25], ["Se", "4e", 0, 0.7988, 0.25], ["S", "8f", 0.2366, 0.0676, 0.5749]], "relaxed_in": "r²SCAN+rVV10", "starting_structure": "a calculated one from the Alexandria database"}, "ground_state": {"method": "r²SCAN+rVV10", "program": "our DFT code", "energy_above_hull_meV_per_atom": 90, "magnetic_order": "none"}, "notes_on_the_results": {"notes": ["Part of Se 4p lies far down, among the s bands, which pull its lower mark down to −9.3 eV, and can pull its centre too, which comes out at −4.12 eV, so neither is given as a value.", "The highest energy at which Ba 5p holds most of the states is −11.68 eV, and the next band begins 0.80 eV above that.", "The remaining notes are on the crystal's structure and ground state.", "The crystal's relaxation moved far from the starting structure.", "The crystal lies 90 meV per atom above another structure of this formula, one from OQMD in space group P-42_1m.", "At its size, the gap in r²SCAN+rVV10 is typically 20 to 40% too narrow, by our tests, and can be under half the real one."]}, "run_times": {"this_property": ["Our DFT code, r²SCAN+rVV10 single point with density of states, 2 runs (8 atoms, 144 k-points, 968-point k-mesh for the density of states): 19 to 22 s each on 16 vCPUs (AMD EPYC).", "Of these, the runs added for the analysis of the shells (methods run: r²SCAN+rVV10) used 5.9 vCPU-minutes.", "Of these, the runs added for the analysis of the band edges (methods run: r²SCAN+rVV10) used 5.1 vCPU-minutes.", "A calculation may also rest on runs that weren't added for it."]}}